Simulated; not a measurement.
{"formula": "Ag6PdF12", "space_group": "R-3", "property": "phonon spectrum", "method": {"name": "harmonic phonons by finite displacements in r²SCAN", "program": "The DFT code for the forces and phonopy 4.13 for the interpolation, with our own scripts for the force constants and sums", "known_error": "In our tests on crystals that r²SCAN makes magnetic metals, the highest optical frequency at Γ, without any longitudinal shift, was typically 4% from the measured one and at worst 19% (12 crystals), but it gave a stable ferromagnet (hcp Co) a large imaginary mode in two programs."}, "notes": ["The force constants are from frozen waves at 4 distinct wavevectors, on a superlattice that is at least 13 Å across. The softest waves were calculated again with more k-points.", "The electrons are smeared by 0.15 eV, which weakens any anomaly that comes from the Fermi surface.", "The sums over the modes are given whether or not the crystal survives to each temperature, and leave out anharmonicity, thermal expansion, the electrons' part and the spins' part.", "The k-points can move a metal's low modes far: in our tests a denser mesh raised one by half in one metal, and made a large imaginary one real in another.", "The spectrum is that of this magnetic state, and weak moments that the real metal lacks could hide an instability.", "An instability that the Fermi surface causes between the calculated wavevectors could be missed, as could a weak one to a uniform strain.", "The Debye temperature is that of a Debye spectrum with the same mean frequency, and can lie far from the usual one, which rests on the sound waves.", "The dispersion's lines are in the reciprocal axes of the conventional cell, and run from Γ up to the wave that doubles the primitive cell. A point with * is interpolated, which is least sure for the lowest branches, and can make a real mode imaginary.", "Wavevectors q are in the reciprocal axes of the conventional cell. After ≡ comes the shortest equivalent one.", "The remaining notes are on the crystal's structure and ground state.", "Without a U, r²SCAN can turn an insulating oxide or halide with moments into a metal.", "r²SCAN can give a metal moments that are too large, or that the real one lacks, and can choose the wrong order."], "caution": "Some of these results are doubtful; see the notes after them.", "values": {"has_imaginary_modes": false, "highest_frequency_cm-1": 539, "optical_frequencies_at_gamma_cm-1": [50, 56, 56, 56, 68, 68, 74, 74, 78, 78, 78, 80, 93, 93, 100, 104, 113, 113, 126, 126, 133, 137, 137, 138, 165, 165, 173, 181, 198, 198, 200, 200, 212, 214, 214, 222, 225, 225, 239, 246, 261, 275, 275, 300, 300, 337, 337, 374, 428, 444, 444, 523, 523, 524], "frequencies_at_zone_boundary_cm-1": {"q = (1/2, 0, 1/2)": [31, 35, 39, 46, 51, 54, 64, 68, 68, 69, 70, 74, 77, 80, 84, 88, 96, 103, 105, 107, 113, 117, 119, 126, 141, 157, 162, 166, 166, 171, 185, 187, 197, 200, 207, 210, 210, 213, 213, 215, 231, 239, 243, 265, 273, 276, 292, 304, 348, 353, 364, 416, 437, 444, 523, 523, 536], "q = (0, 1/2, 1) ≡ (1/2, 1/2, 0)": [33, 39, 46, 50, 52, 52, 53, 59, 65, 69, 78, 79, 81, 82, 86, 87, 98, 99, 104, 109, 114, 118, 122, 129, 142, 144, 161, 166, 171, 173, 187, 189, 192, 204, 204, 206, 210, 212, 216, 219, 225, 231, 246, 269, 273, 280, 296, 305, 344, 359, 363, 412, 426, 441, 523, 533, 538], "q = (0, 0, 3/2) ≡ (0, 1, 1/2)": [35, 44, 47, 47, 51, 51, 62, 62, 64, 67, 69, 69, 79, 80, 80, 99, 100, 100, 107, 107, 108, 118, 128, 128, 150, 150, 161, 170, 170, 170, 187, 187, 192, 204, 204, 209, 210, 210, 217, 217, 220, 222, 246, 274, 274, 285, 310, 310, 342, 342, 374, 408, 425, 425, 533, 533, 539]}, "dispersion_cm-1": {"(ζ, 0, 0)": {"ζ = 0": [0, 0, 0, 50, 56, 56, 56, 68, 68, 74, 74, 78, 78, 78, 80, 93, 93, 100, 105, 113, 113, 126, 126, 133, 137, 137, 138, 165, 165, 173, 181, 198, 198, 200, 200, 212, 214, 214, 222, 225, 225, 239, 246, 261, 275, 275, 300, 300, 337, 337, 374, 428, 444, 444, 523, 523, 524], "ζ = 3/4*": [34, 37, 41, 46, 54, 56, 59, 63, 67, 68, 74, 76, 78, 82, 87, 90, 98, 102, 105, 110, 112, 119, 123, 129, 142, 147, 158, 164, 172, 173, 185, 189, 193, 203, 204, 209, 210, 211, 213, 218, 223, 231, 245, 271, 275, 279, 301, 306, 345, 346, 371, 414, 430, 435, 529, 530, 536], "ζ = 3/2": [33, 39, 46, 50, 52, 52, 53, 59, 65, 69, 78, 79, 81, 82, 86, 87, 98, 99, 104, 109, 114, 118, 122, 129, 142, 144, 161, 166, 171, 173, 187, 189, 192, 204, 204, 206, 210, 212, 216, 219, 225, 231, 246, 269, 273, 280, 296, 305, 344, 359, 363, 412, 426, 441, 523, 533, 538]}, "(ζ, ζ, 0)": {"ζ = 0": [0, 0, 0, 50, 56, 56, 56, 68, 68, 74, 74, 78, 78, 78, 80, 93, 93, 100, 105, 113, 113, 126, 126, 133, 137, 137, 138, 165, 165, 173, 181, 198, 198, 200, 200, 212, 214, 214, 222, 225, 225, 239, 246, 261, 275, 275, 300, 300, 337, 337, 374, 428, 444, 444, 523, 523, 524], "ζ = 1/3*": [28, 29, 46, 48, 54, 57, 58, 61, 66, 71, 73, 75, 79, 82, 84, 90, 94, 102, 107, 111, 114, 118, 124, 128, 138, 146, 157, 168, 172, 174, 185, 191, 193, 202, 204, 207, 211, 212, 215, 218, 226, 234, 245, 266, 273, 278, 296, 301, 350, 354, 362, 416, 430, 442, 523, 531, 535], "ζ = 1/2": [33, 39, 46, 50, 52, 52, 53, 59, 65, 69, 78, 79, 81, 82, 86, 87, 98, 99, 104, 109, 114, 118, 122, 129, 142, 144, 161, 166, 171, 173, 187, 189, 192, 204, 204, 206, 210, 212, 216, 219, 225, 231, 246, 269, 273, 280, 296, 305, 344, 359, 363, 412, 426, 441, 523, 533, 538]}, "(0, 0, ζ)": {"ζ = 0": [0, 0, 0, 50, 56, 56, 56, 68, 68, 74, 74, 78, 78, 78, 80, 93, 93, 100, 105, 113, 113, 126, 126, 133, 137, 137, 138, 165, 165, 173, 181, 198, 198, 200, 200, 212, 214, 214, 222, 225, 225, 239, 246, 261, 275, 275, 300, 300, 337, 337, 374, 428, 444, 444, 523, 523, 524], "ζ = 3/4*": [31, 31, 42, 52, 54, 54, 61, 61, 68, 70, 70, 73, 82, 82, 84, 98, 100, 100, 107, 111, 111, 118, 125, 125, 141, 141, 152, 169, 169, 170, 186, 191, 191, 206, 206, 209, 211, 211, 215, 218, 218, 235, 244, 274, 274, 277, 305, 305, 341, 341, 375, 417, 435, 435, 529, 529, 532], "ζ = 3/2": [35, 44, 47, 47, 51, 51, 62, 62, 64, 67, 69, 69, 79, 80, 80, 99, 100, 100, 107, 107, 108, 118, 128, 128, 150, 150, 161, 170, 170, 170, 187, 187, 192, 204, 204, 209, 210, 210, 217, 217, 220, 222, 246, 274, 274, 285, 310, 310, 342, 342, 374, 408, 425, 425, 533, 533, 539]}}, "density_of_states": {"bin_width_cm-1": 40, "percent_of_modes": [4, 20, 16, 8, 11, 15, 7, 4, 4, 2, 4, 1, 0, 5]}, "mean_frequency_cm-1": 192, "mean_frequency_by_element_cm-1": {"Ag": 106, "Pd": 255, "F": 230}, "debye_temperature_of_the_mean_frequency_K": 369, "widest_gap_cm-1": 79, "branch_groups": [{"branches": 43, "range_cm-1": [0, 246], "kinetic_energy_percent": {"F": 57, "Ag": 39}}, {"branches": 3, "range_cm-1": [261, 285], "kinetic_energy_percent": {"F": 74, "Pd": 15, "Ag": 11}}, {"branches": 2, "range_cm-1": [292, 310], "kinetic_energy_percent": {"F": 78, "Ag": 21}}, {"branches": 3, "range_cm-1": [337, 375], "kinetic_energy_percent": {"F": 83, "Ag": 17}}, {"branches": 3, "range_cm-1": [408, 444], "kinetic_energy_percent": {"F": 100}}, {"branches": 3, "range_cm-1": [523, 539], "kinetic_energy_percent": {"F": 71, "Pd": 29}}], "zero_point_energy_meV_per_atom": 35.7, "vibrational_free_energy_meV_per_atom": {"50 K": 35, "100 K": 30, "200 K": 10, "298 K": -21, "600 K": -156, "1000 K": -394}, "vibrational_entropy_J_per_K_mol_atoms": {"50 K": 5.1, "100 K": 13.0, "200 K": 25.5, "298 K": 34.1, "600 K": 50.7, "1000 K": 63.2}, "isochoric_heat_capacity_J_per_K_mol_atoms": {"50 K": 8.1, "100 K": 14.9, "200 K": 20.7, "298 K": 22.7, "600 K": 24.3, "1000 K": 24.7}, "isochoric_specific_heat_at_298_K_J_per_g_K": 0.439, "mean_on_site_force_constant_N_per_m": {"Ag": 104, "Pd": 639, "F": 77}, "rms_displacement_along_one_axis_at_298_K_Å": {"Ag": 0.135, "Pd": 0.109, "F": 0.169}, "rms_displacement_along_one_axis_at_0_K_Å": {"Ag": 0.046, "Pd": 0.037, "F": 0.076}, "rms_displacement_by_axis_at_298_K_Å": {"Ag": {"c": 0.123, "perpendicular to c": 0.141}, "Pd": {"c": 0.102, "perpendicular to c": 0.112}, "F": {"c": 0.171, "perpendicular to c": 0.168}}}, "structure": {"cell": {"a": 10.103, "c": 9.454}, "sites": [["Ag", "18f", 0.044, 0.2507, 0.6516], ["Pd", "3a", 0, 0, 0], ["F", "18f", 0.0194, 0.233, 0.4007], ["F", "18f", 0.0534, 0.1802, 0.8841]], "relaxed_in": "r²SCAN", "starting_structure": "a calculated one from the Alexandria database"}, "ground_state": {"method": "r²SCAN", "program": "dft", "energy_above_hull_meV_per_atom": 3, "magnetic_order": "ferromagnetic"}, "notes_on_the_results": {"notes": ["The zone's boundary is listed only where a wave doubles the cell. The softest mode there has 64% of its kinetic energy on Ag, 24% on F and 12% on Pd, and moves the atoms mostly perpendicular to c.", "It's calculated as a metal, without LO–TO splitting, so if the real crystal has a gap, the top of each band of modes may be too low.", "The forces are those of its calculated ferromagnetic order at 0 K.", "The remaining notes are on the crystal's structure and ground state.", "The ground state's Fermi level lies about 0.3 eV below a gap of about 0.6 eV, with 2 holes between them for every 19 atoms."]}, "run_times": {"this_property": ["r²SCAN single point, 134 runs (spin-polarised): from 27 s (19 atoms, 160 k-points) to 11 min (38 atoms, 216 k-points) on 16 vCPUs, summing to 6.9 h.", "phonopy, phonon spectrum and thermal properties from given force constants (19 atoms): 2 s on 4 vCPUs (AMD EPYC).", "phonopy, phonon density of states from given force constants (19 atoms): 2 s on 4 vCPUs (AMD EPYC).", "phonopy, phonon dispersion from given force constants (19 atoms): 2 s on 4 vCPUs (AMD EPYC).", "Together these used 110 vCPU-hours."]}}